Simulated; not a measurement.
{"formula": "C10H10Cl3MnN2O", "space_group": "P-1", "property": "orbital make-up of the electronic states", "method": {"name": "r²SCAN+rVV10, with Löwdin's projections of the states", "program": "our DFT code", "known_error": "In our tests on 61 crystals, our DFT code and VASP agreed within 0.05 eV on a centre and 1 point on a share nine times in ten, but another choice of orbitals often changes a share by 10 to 60% of itself, and typically moves a centre by 0.1 eV, or by 0.3 for an early metal's d and 0.7 for a metal's p."}, "notes": ["Our DFT code projects the states on free atoms' orbitals, made orthogonal by Löwdin's method, and our own script averages over energy, so counts and shares are approximate.", "The remaining notes are on the crystal's structure and ground state.", "Without a U, the gap in r²SCAN+rVV10 of a compound with moments on an open d shell can be several times too narrow.", "r²SCAN+rVV10 can choose the wrong magnetic order, or give one to a crystal that really has none."], "structure": {"cell": {"a": 6.508, "b": 9.802, "c": 10.033, "alpha": 83.36, "beta": 72.58, "gamma": 79.26}, "sites": [["N", "2i", 0.2333, 0.3765, 0.1775], ["N", "2i", 0.2544, 0.2272, 0.408], ["H", "2i", 0.2105, 0.3797, 0.978], ["H", "2i", 0.2251, 0.6341, 0.9274], ["H", "2i", 0.2599, 0.034, 0.514], ["H", "2i", 0.2575, 0.7687, 0.1161], ["H", "2i", 0.2719, 0.6462, 0.3434], ["H", "2i", 0.271, 0.5302, 0.5304], ["H", "2i", 0.2945, 0.1185, 0.729], ["H", "2i", 0.2938, 0.3731, 0.7376], ["H", "2i", 0.3482, 0.9392, 0.9089], ["H", "2i", 0.3332, 0.8403, 0.7996], ["Mn", "2i", 0.2106, 0.1693, 0.2285], ["C", "2i", 0.2246, 0.4434, 0.055], ["C", "2i", 0.2329, 0.5841, 0.0284], ["C", "2i", 0.2518, 0.4473, 0.2802], ["C", "2i", 0.2513, 0.6583, 0.1328], ["C", "2i", 0.2598, 0.3645, 0.4097], ["C", "2i", 0.2671, 0.1424, 0.5204], ["C", "2i", 0.2609, 0.5893, 0.26], ["C", "2i", 0.2726, 0.4198, 0.5277], ["C", "2i", 0.2844, 0.1908, 0.6405], ["C", "2i", 0.285, 0.3314, 0.6444], ["O", "2i", 0.4237, 0.858, 0.8564], ["Cl", "2i", 0.1833, 0.1315, 0.0155], ["Cl", "2i", 0.1929, 0.7522, 0.6694], ["Cl", "2i", 0.2135, 0.9473, 0.3039]], "relaxed_in": "r²SCAN+rVV10", "starting_structure": "a measured one from the Crystallography Open Database"}, "values": {"filled_shells": null, "shares_of_the_band_edges_percent": null}, "ground_state": {"method": "r²SCAN+rVV10", "program": "our DFT code", "energy_above_hull_meV_per_atom": 205, "magnetic_order": "antiferromagnetic"}, "notes_on_the_results": {"notes": ["A run for this analysis departs from the ground state's: the energy differs by over 25 meV per atom, a moment differs by 1.59 μB and the gap between the same k-points is 0.53 eV in place of 1.10. So one of the two isn't converged, or they are in different states. For that reason its figures, which follow, don't count as the crystal's values. Filled states per atom, of the shells that this analysis covers, with their centre, and in brackets their mean energies around the 10% and the 90% mark: N 2p, 3.4 electrons at −5.99 eV (−10.20 to −3.21); H 1s, 0.6 electrons at −7.17 eV (−10.26 to −4.48); Mn 3d, 5.2 electrons at −2.78 eV (−4.94 to −0.22); C 2p, 2.6 electrons at −6.04 eV (−9.91 to −2.69); O 2p, 5.0 electrons at −6.05 eV (−9.38 to −3.14); Cl 3p, 5.5 electrons at −2.95 eV (−4.36 to −1.96). Energies are from the valence-band top, and states are counted down to −12 eV. A shell may have gaps between its marks, and a little weight in a distant band can pull either one far out.", "A run for this analysis departs from the ground state's: the energy differs by over 25 meV per atom, a moment differs by 1.59 μB and the gap between the same k-points is 0.53 eV in place of 1.10. So one of the two isn't converged, or they are in different states. For that reason its figures, which follow, don't count as the crystal's values. States within 0.3 eV of the valence-band top: 80% Mn 3d, 10% Cl 3p and 8% C 2p. The highest filled state itself is 80% Mn 3d, 10% Cl 3p and 7% C 2p. States within 0.3 eV of the conduction-band bottom: 67% Mn 3d, 18% Cl 3p, 5% O 2p, 3% N 2p, 1% C 2p, 1% H 1s and 5% in other orbitals. The lowest empty state itself is 67% Mn 3d, 18% Cl 3p, 5% O 2p, 3% N 2p, 1% C 2p, 1% H 1s and 5% in other orbitals. The analysis covers only N 2p, H 1s, Mn 3d, C 2p, O 2p and Cl 3p, so any other shell, such as the s of Mn, counts among the other orbitals, however large its part.", "The remaining notes are on the crystal's structure and ground state.", "Its volume ends 5% smaller than in the measured structure from which it began. The calculation leaves out thermal and zero-point expansion."]}, "run_times": {"this_property": ["Our DFT code, r²SCAN+rVV10 single point with density of states, 2 runs (108 atoms, 180-point k-mesh for the density of states, spin-polarised): 17 min (3×3×3 k-mesh) and 23 min (48 k-points) on 16 vCPUs (Intel Xeon)."]}}